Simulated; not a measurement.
{"formula": "Bi2MgTiO6", "space_group": "R3", "property": "piezoelectric response", "method": {"name": "r²SCAN, from the Berry phases and stresses of strained cells, the Born charges and the vibrations at Γ, at 0 K", "program": "dft", "known_error": "In our tests of r²SCAN on three crystals like wurtzite, d₃₃ was 2 to 20% from the measured one, and a soft crystal's coefficients, or those whose electrons' and atoms' parts largely cancel, can be much further off."}, "notes": ["The coefficients are the independent ones of one domain, in Voigt's notation, with x along a and y in the plane of a and b. e is for a held strain, and d for a free crystal. Both change sign in the inverted crystal.", "The values leave out spin–orbit coupling.", "The remaining notes are on the crystal's structure and ground state.", "With spin–orbit coupling a gap in r²SCAN is usually too narrow, so it needn't be nearer the real one than the gap without."], "values": {"largest_longitudinal_e_C_per_m2": 4.88, "largest_longitudinal_d_pC_per_N": 96.3, "largest_shear_d_pC_per_N": 185, "size_of_hydrostatic_d_pC_per_N": 29.5, "largest_longitudinal_g_mV_m_per_N": 112, "largest_thickness_coupling_k2_percent": 36.6, "largest_shear_thickness_coupling_k2_percent": 58.5, "largest_clamped_film_e31f_C_per_m2": 6.57, "largest_harvesting_figure_GPa": 59.0, "e_C_per_m2": {"e11": -0.15, "e14": 0.92, "e15": 2.97, "e22": 1.96, "e31": 2.39, "e33": 3.13}, "d_pC_per_N": {"d11": -5.3, "d14": 43.7, "d15": 145, "d22": 56.7, "d31": 5.2, "d33": 19.1}, "elastic_constants_GPa": {"C11": 215, "C12": 110, "C13": 36.2, "C33": 144, "C44": 40.4, "C14": 26.0, "C15": -5.0}}, "structure": {"cell": {"a": 5.589, "c": 13.98}, "sites": [["Bi", "3a", 0, 0, 0], ["Bi", "3a", 0, 0, 0.493], ["Mg", "3a", 0, 0, 0.7162], ["Ti", "3a", 0, 0, 0.2173], ["O", "9b", 0.1041, 0.3623, 0.7821], ["O", "9b", 0.1108, 0.7722, 0.2795]], "relaxed_in": "r²SCAN", "starting_structure": "a calculated one from the Materials Project"}, "ground_state": {"method": "r²SCAN", "program": "dft", "energy_above_hull_meV_per_atom": 14, "magnetic_order": "none"}, "notes_on_the_results": {"notes": ["The longitudinal e is largest in size along (x, y, z) = (0.00, 0.80, 0.59), at +4.88 C/m². Of that, −0.16 comes from the electrons with the atoms held, and +5.04 from the atoms' shifts.", "A plate's most nearly longitudinal thickness vibration has a coupling k² of up to 36.6%, with the plate's normal along (x, y, z) = (0.00, 0.68, 0.74). Along it, the static permittivity with the cell held is 35.4, and the stiffness against stretching is 122 GPa. A shear thickness vibration's k² is up to 58.5%, with the normal along (x, y, z) = (−1.00, 0.00, 0.04). Its motion is along (x, y, z) = (0.04, −0.69, 0.72), with an e of 3.51 C/m² in size and a stiffness at zero field of 20.1 GPa. The static permittivity along that normal is 49.0.", "In a film that its substrate holds in the plane, the transverse coefficient e₃₁,f, which is the charge on its faces for a stretch in the plane, is up to 6.57 C/m² in size, with the film's normal along (x, y, z) = (−0.07, 1.00, 0.00). With that normal, e₃₁,f is −6.57 C/m² for a stretch along (x, y, z) = (0.98, 0.07, 0.21), against −0.44 for one across that. Of the −6.57, +0.07 comes from the electrons with the atoms held, and −6.64 from the atoms' shifts. The harvesting figure e₃₁,f²/ε is up to 59.0 GPa, with the normal along (x, y, z) = (−0.05, 1.00, 0.00), where e₃₁,f is 6.56 C/m² in size and the film's relative permittivity is 82.5.", "In size, the largest longitudinal d is 96.3 pC/N, along (x, y, z) = (0.00, 0.89, 0.45). The largest voltage coefficient g of a plate with electrodes on its faces, which is d over the free crystal's permittivity, both along its normal, is 112 mV m/N, along (x, y, z) = (0.00, 0.71, 0.71). The largest shear coefficient of any cut is 185 pC/N in size, with the field along (x, y, z) = (0.54, 0.84, 0.05), and the shear in a plane that contains the field. The hydrostatic coefficient, which is the polarisation that an equal pressure on all sides gives, is 29.5 pC/N in size. For a field along the polar axis, in whichever sense gives the larger result, the least of the three principal strain coefficients is 5.2 pC/N, so the crystal swells in every direction.", "The remaining notes are on the crystal's structure and ground state.", "Without spin–orbit coupling, a wide gap in r²SCAN of an oxide of Bi is typically within about 10% of the measured edge of absorption."]}, "run_times": {"this_property": ["r²SCAN DFPT Γ-point phonons, permittivity and Born charges with their ground state (10 atoms, 4×4×4 k-mesh, further k-points of its own for the field's response): 38 s on 4 vCPUs (Intel Xeon 6975P-C).", "r²SCAN single point with Berry-phase polarisation, 5 runs (10 atoms, 5×5×5 k-mesh): 16 to 29 s each on 4 vCPUs (Intel Xeon), summing to 2.2 min.", "Together these used 11 vCPU-minutes."]}}